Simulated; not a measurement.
{"step": "H2* → 2 H*", "covered_by": "(Cp)*, 4 in the cell, or 2.5 a nm²", "abbreviations": {"Cp": "cyclopentadienyl, C5H5"}, "face": "Ru(0001)", "about": "Part of a network of reactions for the thermal atomic layer deposition of Ru on itself. The slab was cut from the crystal at rev-vdW-DF2's lattice (a = 2.711, c = 4.276 Å), and is 6.4 Å thick, with its lowest 50% of atoms held. In rev-vdW-DF2's tests of this slab with Cl, CO and an adatom, a finer k-mesh than the energies' moved an energy of adsorption by up to 0.01 eV (0.5%), a wider cell (where the site was the same) by 0.01 eV (0.6%), and more held layers by 0.07 eV (3.3%), where the percentages are of those energies' mean size.", "method": "Plane-wave PAW DFT in our DFT code. rev-vdW-DF2 made the structures and vibrations, from starts that learned potentials proposed, and r²SCAN+rVV10, optB88-vdW and RPBE are single points on those structures. optB88-vdW is close kin to rev-vdW-DF2, so their agreement shows little. RPBE has no dispersion, so it binds large fragments too weakly, to the slab and to each other. A star marks what is adsorbed. Energies are electronic, with no zero-point energy unless they say so. PET-MAD ran with D3 dispersion. The slab is Ru100, with its lowest 50 atoms held, in a cell of 1.59 nm² by 22.5 Å, with a dipole correction. Its k-mesh is 2×2 shifted for structures and 3×3 shifted for energies, which are extrapolated from a Gaussian smearing of 0.2 eV. Each energy had a search for lower electronic states. rev-vdW-DF2's also tested for a magnet, and the other methods have spin only where it found one. In a bond or a structure the slab's atoms are marked (s) and the layer's (l), and z is from the slab's highest atom under the layer alone. Atoms count as bonded within 1.22 times the sum of their covalent radii plus 0.1 Å, and hollows of different stacking aren't told apart. Wavenumbers are with the slab held still, so by the reduced mass the stretch of a bond to one of its atoms is too low, by up to about half where that atom is much the lighter. The layer is held still too, so the stretch of a heavy atom's bond to one of its light atoms can be several times too low. The layer's copies are spectators, and whatever the equation names is added to them. Every structure has that same count, which stay whole on the slab but are arranged anew, and its energy is taken against the layer alone, as its own search arranged it, which needn't be the lowest way. What is added can squeeze the spectators into the rest of a small cell, which can cost more than on a wide face at this coverage. Only a metal atom that is added, bare or in a complex, may bond to spectators, and not if one of its ligands is their like. Any other bond to one counts as another species, and so as another step. Whether such a layer would form, or last at a process's temperature, isn't tested here. Each reactant and product is at its lowest found, in a cell of its own with the whole layer. But H2* was sought by landing the free molecule, so a lower form may lie behind a barrier. A path may pass through such a form, and the values still count from the given one.", "the_layer_alone_in_rev-vdW-DF2": {"copies_by_their_bonds": {"C to 1 Ru (×5)": 4}}, "search": "The learned potential PET-MAD began 18 scans and 40 guesses with the bonds half made, tried tops in 64 further arrangements of the spectators, and refined the lowest. DFT tried 3 of its lowest paths, and a lower one may exist. Moves between sites, of the spectators too, are taken to be faster than the step.", "known_errors": ["Against 15 barriers of small molecules on Ru, Rh, Ir and NiAl, derived from measurements (three are those of functionals that match molecular beams, one of them RPBE), the mean absolute error was 0.41 eV (46% of the mean size) in rev-vdW-DF2, 0.50 (55%) in r²SCAN+rVV10, 0.35 (39%) in optB88-vdW and 0.16 (18%) in RPBE. On average rev-vdW-DF2 put the 7 from the gas 0.56 eV (77%) too low, the 5 splittings on the surface 0.29 eV (31%) too low and the 3 recombinations 0.28 eV (22%) too high. In rev-vdW-DF2, 29 differences between them of over 0.2 eV (0.87 on average) were 58% off, and 86% had the right sign. So rev-vdW-DF2 missed our pass mark (0.2 eV and 25%, with differences under 50% off and 85% right in sign). RPBE met it. Trends between faces are barely tested. No measured case had a halogen, a precursor or a large ligand, or was on Mo or a silicide.", "That check is of clean faces. Among spectators only two values were checked, water's binding among O on Ru and CO's barrier to burning among O on Rh (with 0.44 of a layer, against the measured 0.5), and the mean absolute error was 0.18 eV (20% of the mean size) in rev-vdW-DF2, 0.33 (37%) in r²SCAN+rVV10, 0.18 (21%) in optB88-vdW and 0.27 (30%) in RPBE. These are too few for a pass.", "A lower arrangement may exist. A fragment that is no step's reactant has seldom had such a start.", "Of 161 random states and tops on covered faces, a search twice as long from another seed found one lower by over 0.1 eV for 29 (18%), by 1.12 eV at most, and only a higher one for 25. It found one for 1 of the 2 that had none.", "In 14 random cases with no spin in the narrower cells, VASP's r²SCAN+rVV10 gave the saddles' heights over their two ends within 0.008 eV of this program's on average (1.0% of their mean size), and 0.04 eV at worst."], "outcome": "The top is a saddle that was converged on DFT's forces, with a negative curvature along its mode. DFT relaxations from its two sides gave the structures before and after it. Those could stop at 0.05 eV/Å, so either may be a shelf and no true minimum. The H–H distance is already 1.00 Å in the minimum before this saddle, which is past what counts as a bond. DFT also followed that first stretch, and its top lies 0.00 eV lower in rev-vdW-DF2, though that is no converged saddle.", "top_above_the_reactants_eV": {"covered": {"rev-vdW-DF2": -0.03, "r²SCAN+rVV10": -0.04, "optB88-vdW": -0.02, "RPBE": -0.03, "range": "0.02 eV, of values near zero (0.02 eV without RPBE)"}, "clean": {"rev-vdW-DF2": 0.04, "r²SCAN+rVV10": 0.02, "optB88-vdW": 0.05, "RPBE": 0.04}}, "top_above_the_free_molecule_eV": {"covered": {"rev-vdW-DF2": -0.45, "r²SCAN+rVV10": -0.64, "optB88-vdW": -0.37, "RPBE": -0.23, "range": "0.41 eV, 97% of their mean size (0.27 eV without RPBE)", "signs": "agree"}, "clean": {"rev-vdW-DF2": -0.49, "r²SCAN+rVV10": -0.67, "optB88-vdW": -0.39, "RPBE": -0.25}}, "top_above_the_products_eV": {"covered": {"rev-vdW-DF2": 1.02, "r²SCAN+rVV10": 1.1, "optB88-vdW": 0.97, "RPBE": 0.84, "range": "0.26 eV, 26% of their mean size (0.13 eV without RPBE)"}, "clean": {"rev-vdW-DF2": 0.75, "r²SCAN+rVV10": 0.79, "optB88-vdW": 0.72, "RPBE": 0.7}}, "reaction_energy_eV": {"covered": {"rev-vdW-DF2": -1.05, "r²SCAN+rVV10": -1.14, "optB88-vdW": -0.99, "RPBE": -0.87, "range": "0.27 eV, 27% of their mean size (0.15 eV without RPBE)", "signs": "agree"}, "clean": {"rev-vdW-DF2": -0.71, "r²SCAN+rVV10": -0.77, "optB88-vdW": -0.67, "RPBE": -0.66}}, "rise_of_the_top_from_the_clean_face_eV": {"rev-vdW-DF2": 0.03, "r²SCAN+rVV10": 0.03, "optB88-vdW": 0.02, "RPBE": 0.02, "range": "0.01 eV, of values near zero (0.01 eV without RPBE)", "signs": "too near zero to tell"}, "entrance": "PET-MAD pressed the molecule through the layer onto the slab and lifted it off in several ways, and DFT relaxed only the highest point of the lowest one or two, with the height of its centre held and springs that keep its bonds from stretching far, which can raise it. A point whose layer then moved by over 0.8 Å is passed over, so the easiest way in may be lower. It lay 4.3 Å from the slab, and at -0.04 eV against the free molecule in rev-vdW-DF2. So no clear barrier over the gas was seen, but the potential may hide one further in.", "rates": {"about": "By transition-state theory, at kT/h over the highest in free energy of the top and the two sides, with no tunnelling, diffusion or count of equivalent paths. Where two fragments meet, a constant is per site, and is to be multiplied by both coverages. The adsorbate's atoms vibrate harmonically on a rigid slab, with imaginary modes and those under 50 cm⁻¹ raised to that, which understates the entropy of what is loosely bound. They leave out the layer's own vibrations and the entropy of its arrangements.", "°C": [200, 300, 400], "forward": "In every method its free energy only falls, so it's at the theory's ceiling of kT/h, about 1e13 per s.", "backward": {"rev-vdW-DF2_zero_point_change_to_the_top_eV": -0.03, "rev-vdW-DF2_prefactor_over_the_top_at_300_°C_per_s": "3.3e+13", "log10_rate_constant_per_s": {"rev-vdW-DF2": [2.1, 4.2, 5.7], "r²SCAN+rVV10": [1.1, 3.4, 5.0], "optB88-vdW": [2.8, 4.8, 6.2], "RPBE": [4.0, 5.8, 7.0], "range": [2.9, 2.4, 2.0], "range_without_RPBE": [1.7, 1.4, 1.2]}}, "from_the_gas": {"about": "Of an ideal gas that is trapped at every collision, and then either leaves or takes this step, on 15 sites a nm². It assumes a free way to where the path begins, which may be a ready hole in the layer, so the real chance may be orders of magnitude lower.", "collisions_per_site_and_s_at_10_Pa": [57000.0, 52000.0, 48000.0], "log10_chance_per_collision_if_the_way_in_is_free": {"rev-vdW-DF2": [0.0, 0.0, 0.0], "r²SCAN+rVV10": [0.0, 0.0, 0.0], "optB88-vdW": [0.0, 0.0, 0.0], "RPBE": [-0.2, -0.3, -0.4], "range": [0.2, 0.3, 0.4], "range_without_RPBE": [0.0, 0.0, 0.0]}}}, "in_rev-vdW-DF2": {"apart": {"H2*": "H to 1 Ru (×2)", "H*": "H to 3 Ru"}, "along_the_path": {"before": {"eV_against_the_top_on_the_structures_mesh": 0.0, "parting_H1–H2_Å": 1.0, "bonded": "H to 1 Ru (×2)"}, "top": {"eV_against_the_top_on_the_structures_mesh": 0.0, "parting_H1–H2_Å": 1.03, "bonded": "H to 1 Ru (×2)"}, "after": {"eV_against_the_top_on_the_structures_mesh": -0.66, "parting_H1–H2_Å": 3.02, "bonded": "H to 3 Ru (×2)"}}, "at_the_top": {"bonds_to_the_slab_Å": {"H1–Ru(s)": [1.69], "H2–Ru(s)": [1.69]}, "bader_charge_e": -0.14, "bader_charges_e": {"H1": -0.07, "H2": -0.07}, "work_function_eV": {"the_layer_alone": 3.75, "with_it": 3.66}, "wavenumbers_cm-1": "171i 222 389 420 1824 1873", "to_the_nearest_spectators_Å": ["H2–H(l) 2.50", "H2–H(l) 2.62", "H1–H(l) 3.08"], "structure_Å": "H1 0.00 0.00 1.56; H2 -0.10 1.03 1.59; Ru(s) -0.04 0.57 -0.03; H(l) 1.94 2.28 2.30; H(l) -2.52 1.27 2.56; H(l) -0.46 -2.90 2.50"}}, "notes": ["Some of the clean face's values are from a cell of another width.", "Where a top lies below the reactants or the products, the barrier is only the rise to the higher of those."], "doubts": ["Some of these results are doubtful; see the notes after them."], "notes_on_the_results": {"doubts": ["In rev-vdW-DF2 2 of 4 starts of H2* didn't stay as they were. The lowest of those became 2 H*, 0.63 eV below the given state, which may be short-lived.", "On PET-MAD 9 of 40 starts of H2* on the clean face broke up, so it may split as it lands. Its state is only the lowest that stayed whole."]}, "run_times": ["a search for a fragment's layers with the learned potential PET-MAD (180 atoms): 3,117 s on 16 vCPUs (AMD EPYC).", "anneals by molecular dynamics, and relaxations with a learned potential, and not DFT (140 atoms): 104 s on one shared H100.", "relaxations with a learned potential, and not DFT (140 atoms): 3 s on one shared H100.", "rev-vdW-DF2 relaxation of a slab in our DFT code, 4 runs (140 atoms): 271 to 715 s each on 16 vCPUs (AMD EPYC).", "rev-vdW-DF2 single point on a slab in our DFT code, with a search for lower electronic states, 4 runs (140 to 142 atoms): 69 to 1,116 s each on 16 vCPUs (AMD EPYC, Intel Xeon).", "a search for a fragment's poses with the learned potential PET-MAD (102 atoms): 235 s on 16 vCPUs (AMD EPYC).", "a search for a step's saddles with the learned potential PET-MAD, 2 runs (102 to 142 atoms): 951 to 1,896 s each on 16 vCPUs (AMD EPYC).", "a search for a fragment's poses among spectators with the learned potential PET-MAD (142 atoms): 737 s on 16 vCPUs (Intel Xeon).", "rev-vdW-DF2 search for a saddle and its ends in our DFT code, with the learned potential PET-MAD choosing the steps, 2 runs (142 atoms): 594 to 2,986 s each on 16 vCPUs (AMD EPYC, Intel Xeon).", "r²SCAN+rVV10 single point on a slab in our DFT code, with a search for lower electronic states, 2 runs (140 to 142 atoms): 522 to 687 s each on 16 vCPUs (AMD EPYC, Intel Xeon).", "optB88-vdW single point on a slab in our DFT code, with a search for lower electronic states, 2 runs (140 to 142 atoms): 141 to 159 s each on 16 vCPUs (AMD EPYC, Intel Xeon).", "RPBE single point on a slab in our DFT code, with a search for lower electronic states, 2 runs (140 to 142 atoms): 70 to 75 s each on 16 vCPUs (AMD EPYC).", "rev-vdW-DF2 force constants of an adsorbate by finite differences in our DFT code (142 atoms): 346 s on 16 vCPUs (AMD EPYC)."]}